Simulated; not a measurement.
{"formula": "ZrFeZn", "space_group": "Imma", "property": "Bader charges", "method": {"name": "r²SCAN, with Bader's analysis of the density", "program": "our DFT code", "known_error": "In our tests on over 100 crystals, our DFT code's and VASP's mean charges of an element differed by 0.01 e in the median, and by about 0.3 e at most, in perchlorates, where our DFT code's match a calculation with all the electrons."}, "notes": ["A Bader charge is not an oxidation state: in a salt it's usually smaller, and in an alloy it also counts how the atoms share the space.", "Our own script averages the atoms' charges, and gives any maximum of the density on a bond between two like atoms of a non-metal or metalloid to those atoms.", "Electrons between the atoms, as in an electride, count as an atom's unless the density has a maximum there.", "The remaining notes are on the crystal's structure and ground state.", "r²SCAN puts the magnetic metals Cr, Fe and Co too low in energy beside many of their compounds, so one that has been made can seem unstable, most of all where that element is among its competing phases.", "r²SCAN can give a metal moments that are too large, or that the real one lacks, and can choose the wrong order."], "structure": {"cell": {"a": 5.062, "b": 5.127, "c": 7.315}, "sites": [["Zr", "4e", 0, 0.25, 0.621], ["Fe", "4c", 0.25, 0.25, 0.25], ["Zn", "4a", 0, 0, 0]], "relaxed_in": "r²SCAN", "starting_structure": "a calculated one from the Alexandria database"}, "values": {"mean_charges_e": {"Zr": 1.23, "Fe": -0.59, "Zn": -0.64}, "mean_basin_volumes_Å3": {"Zr": 15.8, "Fe": 15.9, "Zn": 15.8}}, "ground_state": {"method": "r²SCAN", "program": "our DFT code", "energy_above_hull_meV_per_atom": 106, "magnetic_order": "ferrimagnetic"}, "run_times": {"this_property": ["Our DFT code, r²SCAN single point with Bader charges (6 atoms, 1,024 k-points, spin-polarised): 29 s on 16 vCPUs (Intel Xeon)."]}}